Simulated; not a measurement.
{"formula": "In2Te2S", "space_group": "C2/m", "property": "Seebeck coefficient against doping and temperature", "of": {"carriers": "holes"}, "method": {"name": "Boltzmann equation at a constant relaxation time, on r²SCAN's bands with spin–orbit coupling and without rVV10", "program": "The DFT code and BoltzTraP2 26.3.1", "known_error": "In our only tests with gaps over 1 eV in r²SCAN, on three oxides and TiCoSb, whose gaps reach 2.2 eV, it fell short of all 14 measured coefficients, typically by a third. Our checks add no k-points between the lines that a note describes, so a value can occasionally be off by several times what they show, above all where many bands cross near an edge, as in a supercell."}, "notes": ["Each mass is that of one parabolic band with as many holes and the same conductivity or Seebeck coefficient.", "While one sign of carrier conducts, the coefficient depends on how the relaxation time changes with energy, and not on its length. The second set of values has scattering in proportion to the density of states, which in doped crystals missed measurements by more, nearly always falling short, and sometimes had the wrong sign.", "The highest power factor is sought among the dopings of 10¹⁷ to 10²¹ per cm³ that give the coefficient the carriers' own sign, and leave the Fermi level within 0.5 eV of the gap.", "Doping only moves the Fermi level in the static crystal's bands, which is crude at 10²¹ per cm³. Phonon drag and polarons are left out, and whether the crystal can be so doped or so heated isn't calculated.", "The remaining notes are on the crystal's structure and ground state.", "The gap in r²SCAN+rVV10 is typically 20 to 30% too narrow, by our tests.", "With spin–orbit coupling a gap in r²SCAN+rVV10 is usually too narrow, so it needn't be nearer the real one than the gap without."], "caution": "Some of these results are doubtful; see the notes after them.", "values": {"net_doping_per_cm3": [1e+18, 1e+19, 1e+20, 1e+21], "seebeck_coefficient_microvolt_per_K": {"300 K": [490, 296, 128, 29], "600 K": [589, 392, 203, 65], "900 K": [647, 451, 258, 103]}, "seebeck_coefficient_with_scattering_by_density_of_states_microvolt_per_K": {"300 K": [418, 225, 71, -6], "600 K": [523, 326, 143, 7], "900 K": [580, 384, 192, 30]}, "seebeck_coefficient_by_axis_microvolt_per_K": {"best conducting": {"300 K": [490, 295, 126, 27], "600 K": [586, 389, 200, 62], "900 K": [643, 446, 253, 97]}, "second": {"300 K": [506, 313, null, 30], "600 K": [null, null, null, null], "900 K": [null, null, null, null]}, "third": {"300 K": [466, 269, null, null], "600 K": [null, null, null, null], "900 K": [null, null, null, null]}}, "conductivity_over_relaxation_time_1e18_per_ohm_m_s": {"300 K": [0.036, 0.35, 2.8, 14], "600 K": [0.025, 0.24, 2.2, 13], "900 K": [0.019, 0.19, 1.8, 12]}, "conductivity_over_relaxation_time_by_axis_1e18_per_ohm_m_s": {"best conducting": {"300 K": [0.083, 0.81, 6.6, 31], "600 K": [0.057, 0.56, 5.1, 29], "900 K": [0.043, 0.42, 4.0, 26]}, "second": {"300 K": [0.017, 0.17, null, 9.6], "600 K": [null, null, null, null], "900 K": [null, null, null, null]}, "third": {"300 K": [0.0068, 0.064, null, null], "600 K": [null, null, null, null], "900 K": [null, null, null, null]}}, "undoped_seebeck_coefficient_microvolt_per_K": {"600 K": -549, "900 K": -456}, "undoped_seebeck_coefficient_with_scattering_by_density_of_states_microvolt_per_K": {"600 K": -795, "900 K": -566}, "undoped_seebeck_coefficient_by_axis_microvolt_per_K": {"best conducting": {"600 K": -522, "900 K": -453}, "second": {"600 K": null, "900 K": -783}, "third": {"600 K": null, "900 K": null}}, "undoped_conductivity_over_relaxation_time_1e18_per_ohm_m_s": {"600 K": 6.8e-06, "900 K": 0.0012}, "undoped_conductivity_over_relaxation_time_by_axis_1e18_per_ohm_m_s": {"best conducting": {"600 K": 1.5e-05, "900 K": 0.0027}, "second": {"600 K": 3.8e-06, "900 K": 0.00062}, "third": {"600 K": null, "900 K": null}}, "undoped_carriers_of_each_sign_per_cm3": {"600 K": 81000000000000.0, "900 K": 1.7e+16}, "fermi_level_below_the_valence_band_top_eV": {"300 K": [-0.08, -0.02, 0.06, 0.25], "600 K": [-0.24, -0.12, 0.02, 0.23], "900 K": [-0.41, -0.23, -0.05, 0.2]}, "conductivity_mass_in_electron_masses": {"300 K": [0.79, 0.81, 1.0, 2.0], "600 K": [1.1, 1.1, 1.3, 2.2], "900 K": [1.5, 1.5, 1.6, 2.4]}, "seebeck_mass_in_electron_masses": {"300 K": [0.98, 0.99, 1.1, 0.96], "600 K": [1.1, 1.1, 1.1, 1.1], "900 K": [1.1, 1.1, 1.1, 1.2]}, "highest_power_factor_over_relaxation_time_1e10_W_per_m_K2_s": {"300 K": 4.8, "600 K": 9.5, "900 K": 14}, "doping_at_that_power_factor_per_cm3": {"300 K": 7e+19, "600 K": 2e+20, "900 K": 3e+20}, "seebeck_coefficient_at_that_power_factor_microvolt_per_K": {"300 K": 153, "600 K": 169, "900 K": 165}, "gap_of_these_bands_eV": 1.41}, "structure": {"cell": {"a": 15.414, "b": 4.317, "c": 11.884, "beta": 118.47}, "sites": [["In", "4i", 0.1514, 0, 0.0056], ["In", "4i", 0.2192, 0, 0.3619], ["Te", "4i", 0.1454, 0, 0.5438], ["Te", "4i", 0.3676, 0, 0.1578], ["S", "4i", 0.0816, 0, 0.1502]], "relaxed_in": "r²SCAN+rVV10", "starting_structure": "a calculated one from the Alexandria database"}, "ground_state": {"method": "r²SCAN+rVV10", "program": "dft", "energy_above_hull_meV_per_atom": 65, "magnetic_order": "none"}, "notes_on_the_results": {"notes": ["The bands have a gap of 1.41 eV, against a gap of 1.52 eV without spin–orbit coupling.", "Within 0.3 eV of their top, the valence bands have maxima at Γ (one valley) and at Γ (one valley, 0.26 eV lower).", "The sums count the calculated bands' states within 1.2 eV of the band edges, with BoltzTraP2's limit on the Fermi function's argument (fd._FD_XMAX) set to 60. For the second set, our script finds the mean squared velocity at each energy in bins of 0.005 meV, on up to eight randomly shifted k-meshes.", "BoltzTraP2 interpolated the bands from 1,815 k-points that symmetry leaves distinct, and misses further points near the edges by about 1 meV. The crystal's lattice planes lie up to 10.4 Å apart, so each k-point near a band edge was put on a line of 16 across the zone, at right angles to those planes. As a check, the sums were repeated with lines of half as many, and with a Fourier series that is smoother from one line to the next, each time with other random shifts. That changes the given tables of Seebeck coefficients and conductivities by 5% or less, with a coefficient's size taken as at least 86 μV/K and at most 500. Any that it changes by over 5%, or doesn't give, is null, as is an axis's coefficient wherever its conductivity is. So is any mass or power factor that rests on one, or itself changes by over 10%, or whose best doping isn't settled.", "The undoped values hang on the gap, and the coefficient above all on the assumption that electrons and holes have the same relaxation time. At 600 and 900 K they hold only for a perfect crystal, since a real one's defects can outnumber so few carriers. At 300 K so few carriers cross the gap that they aren't given.", "The values without an axis are for grains of all orientations side by side. In so low a symmetry the axes are the conductivity's principal ones, which are found anew at each doping and temperature. It can conduct under 5% as well along the third as it does at best, so the coefficient there is of little use, and a few carriers of the other sign can set it."]}, "run_times": {"this_property": ["r²SCAN single point, 2 runs (10 atoms): 9 s (36 k-points) and 18 s (108 k-points) on 4 vCPUs (AMD EPYC).", "r²SCAN single point with band energies (10 atoms, 36 k-points, bands at 64 k-points): 5 s on 16 vCPUs (AMD EPYC).", "r²SCAN single point with band energies, 2 runs (10 atoms, 36 k-points): 13 s (bands at 10 k-points) and 15 s (bands at 26 k-points) on 4 vCPUs (AMD EPYC).", "r²SCAN+SOC single point with band energies, 3 runs (10 atoms, 36 k-points): from 18 s (bands at 35 k-points) to 48 s (bands at 140 k-points) on 16 vCPUs (AMD EPYC), summing to 95 s.", "r²SCAN+SOC single point with band energies, 7 runs (10 atoms, 36 k-points): from 62 s to 3.4 min (both of those: bands at 225 k-points) on 16 vCPUs (Intel Xeon), summing to 15 min.", "BoltzTraP2, band interpolation and Boltzmann transport, 3 runs (10 atoms, 10 bands): from 12 s (915 irreducible k-points) to 24 s (1,815 irreducible k-points) on 4 vCPUs (AMD EPYC), summing to 57 s.", "BoltzTraP2, band interpolation and search for valleys (10 atoms, 10 bands, 243 irreducible k-points): 3 s on 4 vCPUs (AMD EPYC).", "Together these used 4.5 vCPU-hours."]}}